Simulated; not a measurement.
{"formula": "Mg3IrAg2In3", "space_group": "P-62m", "property": "orbital make-up of the electronic states", "method": {"name": "r²SCAN, with Löwdin's projections of the states", "program": "our DFT code", "known_error": "In our tests on 61 crystals, our DFT code and VASP agreed within 0.05 eV on a centre and 1 point on a share nine times in ten, but another choice of orbitals often changes a share by 10 to 60% of itself, and typically moves a centre by 0.1 eV, or by 0.3 for an early metal's d and 0.7 for a metal's p."}, "notes": ["Our DFT code projects the states on free atoms' orbitals, made orthogonal by Löwdin's method, and our own script averages over energy, so counts and shares are approximate.", "A shell's centre is the mean energy of the middle 80% of its filled states, over all its element's atoms, and its marks are the means around their 10% and 90% points. Its count includes its share of the bonds, so a formally empty shell has one too.", "Energies are from the Fermi level, and states are counted down to −12 eV, or −17 for In 5s and In 5p. A shell may have gaps between its marks, so its centre is a mean and needn't be a level. Weight in a distant band can pull a mark far out, and the centre too.", "Densities of states are of both spins, and are converged to about 5%, except beside narrow peaks and in dips. Those at the Fermi level are averaged over about 0.1 eV, so beside a steep edge they take in its tail.", "The rest of the states lies in shells that aren't named, such as most elements' outer s, or in no orbital, as between the atoms. Most metals' empty p shells aren't projected on, so their neighbours' counts and shares take in part of that weight.", "These states are calculated without spin–orbit coupling, which would split In 5p and Ir 5d."], "structure": {"cell": {"a": 7.889, "c": 3.231}, "sites": [["Mg", "3f", 0.2685, 0, 0], ["Ir", "1b", 0, 0, 0.5], ["Ag", "2c", "1/3", "2/3", 0], ["In", "3g", 0.6352, 0, 0.5]], "relaxed_in": "r²SCAN", "starting_structure": "a calculated one from the Alexandria database"}, "values": {"filled_shells": {"Ir 5d": {"electrons_per_atom": 8.5, "centre_eV": -2.38, "lower_mark_eV": -3.8, "upper_mark_eV": -1.1}, "Ag 4d": {"electrons_per_atom": 9.8, "centre_eV": -5.43, "lower_mark_eV": -6.0, "upper_mark_eV": -4.6}, "In 5s": {"electrons_per_atom": 1.4, "centre_eV": -5.78, "lower_mark_eV": -8.4, "upper_mark_eV": -1.5}, "In 5p": {"electrons_per_atom": 2.7, "centre_eV": -3.22, "lower_mark_eV": -6.7, "upper_mark_eV": -0.6}}, "states_at_the_fermi_level_per_eV_per_atom": 0.29, "mean_states_per_eV_per_atom_in_ranges_from_the_fermi_level": {"−1.5 to 0 eV": 0.42, "−0.3 to 0 eV": 0.34, "0 to 0.3 eV": 0.22, "0 to 1.5 eV": 0.31}, "shares_at_the_fermi_level_percent": {"In 5p": 45, "Ir 5d": 19, "In 5s": 12, "Ag 4d": 3, "the rest": 21}, "states_at_the_fermi_level_per_eV_per_atom_of_its_element": {"Ir 5d": 0.48, "Ag 4d": 0.042, "In 5s": 0.1, "In 5p": 0.39}}, "ground_state": {"method": "r²SCAN", "program": "our DFT code", "energy_above_hull_meV_per_atom": 34, "magnetic_order": "none"}, "notes_on_the_results": {"notes": ["Within 1.5 eV of the Fermi level the density of states, per eV and atom and averaged over about 0.1 eV, is highest (0.80) at −1.35 eV. It stays above half of that from −2.93 to −1.07 eV, which reaches beyond those 1.5 eV. Within 1.5 eV of the Fermi level it is lowest (0.22) at +0.15 eV."]}, "run_times": {"this_property": ["Our DFT code, r²SCAN single point with density of states (9 atoms, 275 k-points, 2,000-point k-mesh for the density of states): 22 s on 16 vCPUs (AMD EPYC)."]}}